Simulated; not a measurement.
{"formula": "Cs2LiLuCl6", "space_group": "Fm-3m", "property": "band gap", "method": {"name": "HSE06, without phonons or spin–orbit coupling, but for the values that name the coupling", "program": "dft"}, "values": {"band_gap_eV": 6.72, "gap_type": "direct", "valence_top_at": "Γ", "conduction_bottom_at": "Γ", "least_direct_gap_eV": 6.72, "band_gap_with_spin_orbit_eV": 6.64}, "structure": {"cell": {"a": 10.306}, "sites": [["Cs", "8c", 0.25, 0.25, 0.25], ["Li", "4a", 0, 0, 0], ["Lu", "4b", 0.5, 0.5, 0.5], ["Cl", "24e", 0.2502, 0, 0]], "relaxed_in": "r²SCAN+rVV10", "starting_structure": "a calculated one from the Materials Project"}, "ground_state": {"method": "r²SCAN+rVV10", "program": "dft", "energy_above_hull_meV_per_atom": 0, "band_gap_eV": 5.78, "magnetic_order": "none"}, "notes_on_the_results": {"notes": ["The gap with spin–orbit coupling is HSE06's, less the 0.08 eV that the coupling takes from the gap in r²SCAN on this structure."], "on_the_method": {"known_error": "In our tests on 19 halides to which it gave over 6 eV, HSE06 was 2 eV narrower than the measured gap on average."}}, "run_times": {"this_property": ["HSE06 single point with band energies (10 atoms, 3×3×3 k-mesh, bands at 3 k-points): 20 s on 16 vCPUs (AMD EPYC).", "r²SCAN single point, 2 runs (10 atoms): 6 s (4×4×4 k-mesh) and 6 s (5×5×5 k-mesh) on 4 vCPUs (AMD EPYC).", "r²SCAN single point with band energies, 2 runs (10 atoms, 4×4×4 k-mesh): 7 s (bands at 2 k-points) and 9 s (bands at 20 k-points) on 4 vCPUs (AMD EPYC).", "r²SCAN+SOC single point with band energies (10 atoms, 4×4×4 k-mesh, with a search for the band edges over many further k-points): 10 s on 16 vCPUs (AMD EPYC).", "Together these used 9.9 vCPU-minutes.", "Of these, the runs added for a study of the band edges with spin–orbit coupling (methods run: r²SCAN, r²SCAN+SOC) used 4.5 vCPU-minutes.", "A calculation may also rest on runs that weren't added for it."]}}